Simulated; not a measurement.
{"formula": "Cu2Co3MnO8", "space_group": "P2_13", "property": "a calculation that gave no result", "of": {"calculation": "magnetocrystalline anisotropy", "settings": {"functional": "r2SCAN", "self-consistent": false}}, "method": {"name": "magnetocrystalline anisotropy, for the crystal as relaxed in r²SCAN+U (U = 3 eV on Cu, 2.3 eV on Co and 1.7 eV on Mn)", "program": "dft"}, "notes": ["The remaining notes are on the crystal's structure and ground state.", "In our tests on ten oxides and oxychlorides of divalent Cu, the gap in r²SCAN with a U missed measured ones by 0.4 eV on average, and was from 1.0 too narrow to 0.4 too wide.", "r²SCAN+U can choose the wrong magnetic order, or give one to a crystal that really has none.", "Where Cu is beyond divalent, the gap and the moments can be false: r²SCAN with a U gave both to LaCuO₃, whose films are paramagnetic metals (Wang et al., arXiv:2504.07369, 2025).", "With a U, an order of the d orbitals can distort a crystal far more than it really does."], "structure": {"cell": {"a": 8.116}, "sites": [["Cu", "4a", 0.2528, 0.2528, 0.2528], ["Cu", "4a", 0.995, 0.995, 0.995], ["Co", "12b", 0.1212, 0.3758, 0.8742], ["Mn", "4a", 0.6258, 0.6258, 0.6258], ["O", "4a", 0.3921, 0.3921, 0.3921], ["O", "4a", 0.8617, 0.8617, 0.8617], ["O", "12b", 0.1086, 0.3868, 0.1098], ["O", "12b", 0.1373, 0.1382, 0.8572]], "relaxed_in": "r²SCAN+U (U = 3 eV on Cu, 2.3 eV on Co and 1.7 eV on Mn)", "starting_structure": "a guess, made by putting other elements into another crystal's structure, and relaxing or resizing it with learned potentials"}, "ground_state": {"method": "r²SCAN+U", "program": "dft", "energy_above_hull_meV_per_atom": 39, "magnetic_order": "ferrimagnetic"}, "notes_on_the_results": {"notes": ["The anisotropy is not settled, since the spins' response to spin–orbit coupling comes out unstable. An unstable response may be the method's fault, or the calculated collinear order may be no minimum.", "The remaining notes are on the crystal's structure and ground state.", "The crystal's structure is within 0.1 Å of space group P4_332.", "The crystal's relaxation began in space group P4_332 with 56 atoms in the primitive cell, and didn't keep that symmetry."]}, "run_times": {"this_calculation": ["r²SCAN single point with force-theorem magnetic anisotropy, stopped by an error, 3 runs (56 atoms, 32 k-points, spin-polarised): 4.8 to 12 min each on 16 vCPUs (Intel Xeon), summing to 22 min."]}}